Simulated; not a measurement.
{"formula": "Pd6Al2Ge", "space_group": "P4_2/mnm", "property": "Bader charges", "method": {"name": "r²SCAN, with Bader's analysis of the density", "program": "our DFT code", "known_error": "In our tests on over 100 crystals, our DFT code's and VASP's mean charges of an element differed by 0.01 e in the median, and by about 0.3 e at most, in perchlorates, where our DFT code's match a calculation with all the electrons."}, "notes": ["Sites are numbered by element in the order of the structure's list, and are given only where an element's atoms differ by 0.05 e or more.", "A Bader charge is not an oxidation state: in a salt it's usually smaller, and in an alloy it also counts how the atoms share the space.", "Our own script averages the atoms' charges, and gives any maximum of the density on a bond between two like atoms of a non-metal or metalloid to those atoms.", "Electrons between the atoms, as in an electride, count as an atom's unless the density has a maximum there."], "structure": {"cell": {"a": 7.975, "c": 4.113}, "sites": [["Pd", "4f", 0.3744, 0.3744, 0], ["Pd", "8i", 0.0276, 0.32, 0], ["Al", "4g", 0.2947, 0.7053, 0], ["Ge", "2a", 0, 0, 0]], "relaxed_in": "r²SCAN", "starting_structure": "a calculated one from the Alexandria database"}, "values": {"mean_charges_e": {"Pd": -0.7, "Al": 1.83, "Ge": 0.52}, "charges_of_unlike_sites_e": {"Pd1": -0.66, "Pd2": -0.71}, "mean_basin_volumes_Å3": {"Pd": 17.6, "Al": 6.7, "Ge": 12.0}}, "ground_state": {"method": "r²SCAN", "program": "our DFT code", "energy_above_hull_meV_per_atom": 87, "magnetic_order": "none"}, "run_times": {"this_property": ["Our DFT code, r²SCAN single point with Bader charges (18 atoms, 350 k-points): 82 s on 4 vCPUs (Intel Xeon)."]}}